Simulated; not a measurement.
{"formula": "Pt2BrCl", "space_group": "R3m", "property": "Bader charges", "method": {"name": "r²SCAN+rVV10, with Bader's analysis of the density", "program": "our DFT code", "known_error": "In our tests on over 100 crystals, our DFT code's and VASP's mean charges of an element differed by 0.01 e in the median, and by about 0.3 e at most, in perchlorates, where our DFT code's match a calculation with all the electrons."}, "notes": ["Sites are numbered by element in the order of the structure's list, and are given only where an element's atoms differ by 0.05 e or more.", "A Bader charge is not an oxidation state: in a salt it's usually smaller, and in an alloy it also counts how the atoms share the space.", "Our own script averages the atoms' charges, and gives any maximum of the density on a bond between two like atoms of a non-metal or metalloid to those atoms.", "The values leave out spin–orbit coupling."], "caution": "The crystal's structure or ground state is in some doubt; see the notes after the results.", "structure": {"cell": {"a": 3.637, "c": 21.743}, "sites": [["Pt", "3a", 0, 0, 0], ["Pt", "3a", 0, 0, 0.266], ["Br", "3a", 0, 0, 0.5312], ["Cl", "3a", 0, 0, 0.7282]], "relaxed_in": "r²SCAN+rVV10", "starting_structure": "a calculated one from the Alexandria database"}, "values": {"mean_charges_e": {"Pt": 0.29, "Br": -0.2, "Cl": -0.39}, "charges_of_unlike_sites_e": {"Pt1": 0.35, "Pt2": 0.24}, "mean_basin_volumes_Å3": {"Pt": 17.1, "Br": 25.9, "Cl": 22.9}}, "ground_state": {"method": "r²SCAN+rVV10", "program": "our DFT code", "energy_above_hull_meV_per_atom": 3, "magnetic_order": "none"}, "notes_on_the_results": {"notes": ["The remaining notes are on the crystal's structure and ground state.", "In our tests on compounds of Rh, Ir, Pd, Pt or Au with oxygen or a halogen, so narrow a gap in r²SCAN+rVV10 was typically 45 to 65% narrower than HSE06's, which may itself be too wide."]}, "run_times": {"this_property": ["Our DFT code, r²SCAN+rVV10 single point with Bader charges (4 atoms, 400 k-points): 11 s on 4 vCPUs (Intel Xeon)."]}}